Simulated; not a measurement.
{"formula": "SrRhGa11", "space_group": "C2/m", "property": "optical response and colour of a metal", "method": {"name": "r²SCAN", "program": "dft", "known_error": "In our tests on 21 metals, its reflectance near 633 nm missed the measured one by 4 percentage points in the median, but by 19 to 28 in copper, TiN and AuAl₂, and in an earlier test by 38 in VN."}, "notes": ["The spectrum is that of independent particles, without local fields or spin–orbit coupling. The free electrons' damping isn't calculated, but taken as 0.1 eV. The transitions between bands are smeared by 0.1 eV, and their lifetimes, which would smooth peaks and dips, are left out.", "A reflectance is a flat surface's at normal incidence, and the colour is that of its mirror reflection in daylight. They and ε are means over polarisations. The film is free-standing and has that mean ε, and the sunlight is AM1.5G. The sphere is far smaller than the wavelength, and a value for a range is a mean over photon energy.", "The lowest plasmon is taken as the first energy at which ε₁ rises through zero with an ε₂ under 2, or under 5 if that zero is sharp. The strongest peak of energy loss can lie far higher. Over 8 eV ε₁ often grazes zero, so the plasmon can be many eV wide, and another zero could have counted. Its energy hasn't been tested against measurement."], "structure": {"cell": {"a": 5.152, "b": 12.232, "c": 8.007, "beta": 107.52}, "sites": [["Sr", "2a", 0, 0, 0], ["Rh", "2d", 0, 0.5, 0.5], ["Ga", "2c", 0, 0, 0.5], ["Ga", "4e", 0.25, 0.25, 0], ["Ga", "8j", 0.1277, 0.3855, 0.2469], ["Ga", "8j", 0.204, 0.1741, 0.3715]], "relaxed_in": "r²SCAN", "starting_structure": "a calculated one from the Alexandria database"}, "values": {"unscreened_plasma_energy_of_free_electrons_eV": 5.1, "least_unscreened_plasma_energy_over_polarisations_eV": 4.2, "polarisation_of_plasmon_and_onset": "in the direction in which the crystal conducts best", "lowest_plasmon_eV": 13.71, "interband_onset_eV": null, "reflectance_percent": {"450 nm": 72, "550 nm": 71, "633 nm": 72, "650 nm": 73}, "permittivity_at_633_nm": {"ε1": -19, "ε2": 32}, "interband_ε2": {"0.5 eV": 136, "0.75 eV": 100, "1 eV": 70, "1.25 eV": 58, "1.5 eV": 46, "2 eV": 30, "3 eV": 17, "5 eV": 5.1}, "plasmonic_quality_−ε1/ε2_at_633_nm": 0.59, "colour_CIELAB": {"L*": 88, "a*": 1, "b*": 0, "C*": 1}, "sunlight_absorbed_by_an_opaque_piece_percent": 26, "daylight_through_a_10_nm_film_percent": 13, "width_of_hyperbolic_range_eV": 0.0, "absorption_of_a_small_sphere_in_water_um2_per_um3": {"400 to 700 nm": 8.3, "700 to 1350 nm": 2.5}, "mean_interband_ε2_from_800_to_2500_nm": 78}, "ground_state": {"method": "r²SCAN", "program": "dft", "energy_above_hull_meV_per_atom": 141, "magnetic_order": "none"}, "notes_on_the_results": {"notes": ["The free electrons' plasma energy is 5.10 eV (6.0 perpendicular to the bc plane, 5.0 along c and 4.2 along b). The plasmon is given for light polarised in the direction in which the crystal conducts best. With the transitions between bands, the lowest plasmon lies at 13.71 eV, where that polarisation's ε₁ rises through zero and ε₂, with the free electrons' part, is 0.24.", "For light polarised in the direction in which the crystal conducts best, the ε₂ of the transitions between bands is already over 1 at 0.3 eV, the lowest energy that is looked at, so no onset is given. A clear window, in which it stays under 1 just above the plasmon, is looked for only where the plasmon lies under 5 eV.", "At 633 nm, by axis, ε is −30 + 27i at 45° from c, −20 + 37i at 28° from a and −5.9 + 31i along b. Depending on the polarisation, the reflectance runs from 64 to 80%, a contrast of 16 points.", "The absorption of a small sphere of it in water has no strong, clear peak between 0.5 and 5 eV, but rises to 67 μm² per μm³ by 5 eV. The sphere's plasmon needs ε₁ near −3.5 and a small ε₂."]}, "run_times": {"this_property": ["r²SCAN single point with independent-particle optics (13 atoms, 300 k-points, 168 bands, k·p interpolation between the k-points): 56 s on 16 vCPUs (AMD EPYC)."]}}